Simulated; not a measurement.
{"formula": "CrBr2Cl", "space_group": "C2/m", "property": "relaxed structure and formation energy", "method": {"name": "r²SCAN+U+rVV10 (U = 1 eV on Cr)", "program": "dft", "known_error": "On oxides and halides with a U in our tests, it missed measured formation enthalpies by 0.03 eV per atom and volumes by 2% on average. Its competing phases and elements may have used any of our builds. Put on one zero, their energies agreed within 0.13 meV per atom in nine of ten, but about one magnetic run in fifty ended in another state."}, "notes": ["A learned potential took the relaxation's first steps, and DFT finished it. No distortion of lower symmetry was looked for, except any that an order of spins or orbitals brings, so the crystal may be unstable against one.", "The hull is built from a list of measured and predicted phases of these elements, in the same method. Most of those were relaxed by a learned potential and then loosely by DFT, which in a few left the potential's cell as it was.", "The energies of the metals with a U, and of O₂, F₂ and Cl₂, each have a shift that is fitted to measured formation enthalpies.", "The formation energy is relative to Cr's fitted energy, solid Br₂ and Cl₂'s fitted energy.", "Our list of phases has no other structure of this formula, so none was compared.", "In our tests on five chlorides and bromides, the gap in r²SCAN with a U was up to 1.5 eV too narrow.", "r²SCAN+U+rVV10 can choose the wrong magnetic order, or give one to a crystal that really has none."], "caution": "Some of these results are doubtful; see the notes after them.", "values": {"formation_energy_eV_per_atom": -1.135, "energy_above_hull_meV_per_atom": 5, "band_gap_eV": 2.02, "gap_is_direct": false, "least_direct_gap_eV": 2.08, "density_g_per_cm3": 4.02, "volume_Å3_per_atom": 25.51, "magnetic_order": "ferromagnetic", "kind_of_order_is_decided_in_this_method": false, "net_moment_μB_per_formula_unit": 3.0, "dimensions_of_bonding": 2, "is_polar": false, "nearest_neighbours_Å": {"Cr–Cl": 2.36, "Cr–Br": 2.5}, "neighbours": {"Cr": "2 Cl at 2.36 Å and 4 Br (2 at 2.50 and 2 at 2.51 Å) [CrCl₂Br₄ octahedron, angles 86 to 93°]", "Br": "2 Cr at 2.50 and 2.51 Å (94° apart)", "Cl": "2 Cr at 2.36 Å (94° apart)"}, "shortest_distances_of_other_pairs_Å": {"Cr–Cr": 3.47}, "lowest_mixture_of_other_formulas": [{"formula": "CrBr3", "space_group": "R-3", "share_of_atoms": 0.667, "formation_energy_eV_per_atom": -0.996, "structure_is_from": "the Materials Project"}, {"formula": "CrCl3", "space_group": "R-3", "share_of_atoms": 0.333, "formation_energy_eV_per_atom": -1.428, "structure_is_from": "the Materials Project"}], "energy_above_that_mixture_meV_per_atom": 5}, "structure": {"cell": {"a": 6.301, "b": 10.645, "c": 6.412, "beta": 108.33}, "sites": [["Cr", "4g", 0, 0.163, 0], ["Br", "8j", 0.2506, 0.1742, 0.7646], ["Cl", "4i", 0.2098, 0, 0.2208]], "relaxed_in": "r²SCAN+U+rVV10 (U = 1 eV on Cr)", "before_relaxation": {"source": "a calculated one from the Open Quantum Materials Database", "space_group": "C2/m", "cell": {"a": 6.391, "b": 10.764, "c": 6.71, "beta": 108.59}, "sites": [["Cr", "4g", 0, 0.1633, 0], ["Br", "8j", 0.2472, 0.1775, 0.7748], ["Cl", "4i", 0.2045, 0, 0.2103]]}}, "notes_on_the_results": {"notes": ["Through its 4 Br and 2 Cl, Cr shares edges with 3 Cr.", "The strongest bonds, judged by their lengths, form layers, and the shortest contact between those is Br–Br at 3.75 Å.", "The magnetic order is undecided, since the lowest states are too close to rank with confidence.", "The gap depends on the order: in r²SCAN+U+rVV10 and on the same k-points, another state, with opposed spins and no net moment, has a gap that is 0.21 eV wider.", "Occupations of the d shells' natural orbitals, out of 1 for each spin, with U = 1 eV on Cr: Cr, majority 0.99 × 3, 0.43, 0.40 and minority 0.26, 0.25, 0.08 × 2, 0.07.", "The band gap is indirect, from a point near k = (0.25, 1, −0.21) to a point near k = (0.1, 1, 0.39). Both edges of the gap belong to the majority spin. The least direct gap within one spin lies at a point near k = (0.32, 1, −0.35). Here k is in the reciprocal axes of the conventional cell."]}, "run_times": {"relaxation_and_ground_state": ["The learned potential PET-OMat, first guess at the structure, which DFT may not use (8 atoms): 13 s on 4 vCPUs (Intel Xeon).", "r²SCAN+U+rVV10 single point, 9 runs: from 9 s (8 atoms, 48 k-points, spin-polarised, light settings) to 25 s (16 atoms, 24 k-points, spin-polarised, light settings) on 4 vCPUs (Intel Xeon), summing to 2.4 min.", "r²SCAN+U+rVV10 single point, 9 runs (spin-polarised, light settings): from 4 s (16 atoms, 30 k-points) to 20 s (32 atoms, 16 k-points) on 16 vCPUs, summing to 55 s.", "r²SCAN+U+rVV10 relaxation, 5 runs (spin-polarised): from 4 s (8 atoms, 45 k-points, 2 steps) to 12 s (16 atoms, 96 k-points, 2 steps) on 16 vCPUs (AMD EPYC), summing to 42 s.", "r²SCAN+U+rVV10 single point with band energies, 3 runs (8 atoms, 192 k-points, spin-polarised): from 7 s (bands at 22 k-points) to 17 s (bands at 50 k-points) on 16 vCPUs (AMD EPYC), summing to 40 s.", "Together these used 47 vCPU-minutes."]}}